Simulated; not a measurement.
{"formula": "Rb2AgLuI6", "space_group": "Fm-3m", "property": "spin–orbit splittings at the band edges", "method": {"name": "r²SCAN with spin–orbit coupling", "program": "dft", "known_error": "In our tests on 11 semiconductors with no atom heavier than tellurium, r²SCAN's split-off energies were typically 5% under the measured ones (in Carrier and Wei, arXiv:cond-mat/0403409), while its gaps are usually too narrow, and its spin splittings have had only one test against measurement (Sakano et al., arXiv:1205.3005)."}, "notes": ["The bands, and so the gap, were made self-consistent with spin–orbit coupling, with no atom moved.", "The crystal has an inversion, which with time reversal keeps every level twofold, so no band's spins are split.", "The remaining notes are on the crystal's structure and ground state.", "r²SCAN+rVV10 puts Cu's and Ag's filled d levels too high, so such a compound's gap is typically 1 to 2 eV too narrow, and can close.", "With spin–orbit coupling a gap in r²SCAN+rVV10 is usually too narrow, so it needn't be nearer the real one than the gap without."], "structure": {"cell": {"a": 11.831}, "sites": [["Rb", "8c", 0.25, 0.25, 0.25], ["Ag", "4a", 0, 0, 0], ["Lu", "4b", 0.5, 0.5, 0.5], ["I", "24e", 0.2513, 0, 0]], "relaxed_in": "r²SCAN+rVV10", "starting_structure": "a calculated one from the Open Quantum Materials Database"}, "values": {"r²SCAN_gap_without_the_coupling_eV": 2.72, "r²SCAN_gap_with_the_coupling_eV": 2.48, "valence_top_at": "L", "conduction_bottom_at": "Γ", "valence_spin_splitting_meV": 0, "valence_spin_splitting_coefficient_α_eV_Å": 0, "conduction_spin_splitting_meV": 0, "conduction_spin_splitting_coefficient_α_eV_Å": 0}, "ground_state": {"method": "r²SCAN+rVV10", "program": "dft", "energy_above_hull_meV_per_atom": 48, "magnetic_order": "none"}, "notes_on_the_results": {"notes": ["Without the coupling, neither edge is a threefold level that lies clear of the other bands, so no split-off energy is given."]}, "run_times": {"this_property": ["r²SCAN single point, 2 runs (10 atoms): 13 s (3×3×3 k-mesh) and 22 s (5×5×5 k-mesh) on 4 vCPUs (Intel Xeon).", "r²SCAN single point with band energies, 2 runs (10 atoms, 3×3×3 k-mesh): 21 s (bands at 12 k-points) and 23 s (bands at 22 k-points) on 4 vCPUs (Intel Xeon).", "r²SCAN+SOC single point with band energies (10 atoms, 3×3×3 k-mesh, with a search for the band edges over many further k-points): 14 s on 16 vCPUs (Intel Xeon).", "Together these used 9.0 vCPU-minutes."]}}